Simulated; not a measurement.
{"formula": "Ba2SeO5", "space_group": "I4mm", "property": "effective masses", "method": {"name": "r²SCAN without spin–orbit coupling or phonons, as the bare bands' conductivity masses, averaged over each edge's carriers at 300 K", "program": "The DFT code and BoltzTraP2 26.3.1", "known_error": "We have no test on bands as narrow as its holes', whose masses depend strongly on the functional, and whose real carriers often hop as small polarons, while in our tests the electrons' masses of 12 semiconductors were 8% off HSE06's."}, "notes": ["A carrier's mass is the harmonic mean over directions.", "The distance to the next band is the least at one k-point, among the states within 0.1 eV of the edge.", "The remaining notes are on the crystal's structure and ground state.", "The gap in r²SCAN is typically 20 to 30% too narrow, by our tests."], "values": {"electron_mass_mₑ": 0.68, "electron_masses_by_direction_mₑ": {"in the ab plane": 0.61, "along c": 0.9}, "electron_density_of_states_mass_mₑ": 0.67, "effective_density_of_conduction_states_at_300_K_per_cm3": 1.4e+19, "conduction_bottom_at": "Γ", "distance_to_the_next_conduction_band_eV": 1.83, "hole_mass_mₑ": 6.0, "hole_masses_by_direction_mₑ": {"in the ab plane": 4.3, "along c": 25}, "hole_density_of_states_mass_mₑ": 6.0, "effective_density_of_valence_states_at_300_K_per_cm3": 3.7e+20, "valence_top_at": "Γ", "distance_to_the_next_valence_band_eV": 0.67}, "structure": {"cell": {"a": 5.99, "c": 7.648}, "sites": [["Ba", "4b", 0, 0.5, 0], ["Se", "2a", 0, 0, 0.2294], ["O", "2a", 0, 0, 0.0107], ["O", "8c", 0.2044, 0.2044, 0.2781]], "relaxed_in": "r²SCAN", "starting_structure": "a calculated one from the Alexandria database"}, "ground_state": {"method": "r²SCAN", "program": "dft", "energy_above_hull_meV_per_atom": 28, "magnetic_order": "none"}, "run_times": {"this_property": ["r²SCAN single point with band energies, 3 runs (8 atoms, 75 k-points): from 13 s (bands at 46 k-points) to 24 s (bands at 142 k-points) on 4 vCPUs (AMD EPYC), summing to 51 s.", "r²SCAN single point with band energies, 2 runs (8 atoms, 75 k-points, bands at 320 k-points): 9 to 12 s each on 16 vCPUs (AMD EPYC).", "BoltzTraP2, band interpolation and Boltzmann transport (8 atoms, 2 bands, 222 irreducible k-points): 5 s on 4 vCPUs (AMD EPYC).", "Together these used 9.3 vCPU-minutes."]}}